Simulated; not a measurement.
{"formula": "CaAu2F12", "space_group": "P-4m2", "property": "one free layer's structure and bands, and the energy to peel it off the crystal", "method": {"name": "r²SCAN+rVV10, with HSE06 for the gap that is marked so", "program": "dft", "known_error": "In our tests its exfoliation energies lay within the wide scatter of measurements for three crystals and 35% under the one measurement for a fourth, the gaps of 11 monolayers were on average a fifth narrower than tunnelling spectra give on a substrate (which itself narrows them), and the ionisation energies of three dichalcogenides were within 0.15 eV of the usual values on a substrate, so that with the narrow gaps their affinities came out 0.4 to 0.6 eV too large, while wide-gap BN's ionisation energy was 1.5 eV too small. Those tests were all without HSE06."}, "notes": ["Energies are for each Å² that the layer has in the crystal.", "The layer's other figures leave out spin–orbit coupling.", "The shortest contact between the crystal's layers is F–F.", "The layer was relaxed with about 14 Å of vacuum between its images, keeping its symmetry, and wasn't tested for distortions or unstable vibrations. Its cell is converged to about 0.3% by its stress, with any steps made between relaxations in fixed cells.", "The space group and the ground state are the bulk crystal's, as are the sizes of the errors in the later notes, though their warnings about the method hold for the layer too.", "The remaining notes are on the crystal's structure and ground state.", "A crystal with this formula and space group has been made, but this one began from another, predicted structure, and needn't have the same arrangement of atoms.", "A real form can lie above another if it is made at high pressure or temperature. DFT can also misrank two forms, as r²SCAN puts rutile above anatase, and hcp Co above bcc.", "In our tests on compounds of Rh, Ir, Pd, Pt or Au with oxygen or a halogen, the gap in r²SCAN+rVV10 was typically 30 to 50% narrower than HSE06's, which may itself be too wide."], "caution": "Some of these results are doubtful; see the notes after them.", "values": {"exfoliation_energy_meV_per_Å2": 10.0, "exfoliation_energy_meV_per_atom": 24, "exfoliation_energy_from_a_better_stacking_meV_per_Å2": 10.4, "layer_band_gap_eV": 2.4, "layer_gap_is_direct": true, "layer_valence_top_at": "M", "layer_conduction_bottom_at": "M", "layer_band_gap_hse06_eV": 4.04, "layer_band_gap_with_spin_orbit_eV": 2.33, "layer_ionisation_energy_eV": 10.28, "layer_electron_affinity_eV": 7.88, "layer_magnetic_order": "none", "layer_thickness_between_outermost_nuclei_Å": 7.08, "layer_strain_when_freed_percent": -2.7, "layer_spacing_in_the_crystal_Å": 6.47, "shortest_contact_between_layers_Å": 2.66}, "structure": {"free_layer": {"layer_group_in_its_standard_setting": "p-4m2", "cell": {"a": 5.854, "b": 5.854, "gamma": 90.0}, "columns": ["element", "x", "y", "height_Å"], "atoms": [["Ca", 0.0, 0.0, 0.0], ["Au", 0.5, 0.0, -1.655], ["Au", 0.0, 0.5, 1.655], ["F", 0.5, 0.0, -3.542], ["F", 0.2523, 0.2129, -1.565], ["F", 0.2523, 0.7871, -1.565], ["F", 0.7477, 0.2129, -1.565], ["F", 0.7477, 0.7871, -1.565], ["F", 0.0, 0.5, -0.26], ["F", 0.5, 0.0, 0.26], ["F", 0.2129, 0.2523, 1.565], ["F", 0.2129, 0.7477, 1.565], ["F", 0.7871, 0.2523, 1.565], ["F", 0.7871, 0.7477, 1.565], ["F", 0.0, 0.5, 3.542]], "relaxed_in": "r²SCAN+rVV10"}, "bulk_crystal": {"cell": {"a": 6.014, "c": 6.465}, "sites": [["Ca", "1a", 0, 0, 0], ["Au", "2g", 0, 0.5, 0.2391], ["F", "2g", 0, 0.5, -0.0564], ["F", "2g", 0, 0.5, 0.5316], ["F", "8l", 0.2579, 0.2066, 0.7718]], "relaxed_in": "r²SCAN+rVV10", "starting_structure": "a calculated one from the Open Quantum Materials Database"}}, "ground_state": {"method": "r²SCAN+rVV10", "program": "dft", "energy_above_hull_meV_per_atom": 34, "magnetic_order": "none"}, "notes_on_the_results": {"notes": ["By an estimate from runs of rigid layers, the crystal would gain 0.4 meV/Å² by sliding its layers to another stacking.", "Where the edges lie is less sure than the gap, since other valleys may come close.", "In HSE06, by the DFT code, at the same positions and without spin–orbit coupling, the layer's gap is 4.04 eV, direct or nearly so. The crystal's gap in HSE06 is 3.79 eV.", "In the DFT code's r²SCAN+rVV10, the layer's gap is 2.33 eV with spin–orbit coupling and 2.40 eV without.", "The remaining notes are on the crystal's structure and ground state.", "The crystal's relaxation moved far from the starting structure.", "The crystal lies 34 meV per atom above another structure of this formula, one built by analogy in space group C2."]}, "run_times": {"this_property": ["r²SCAN+rVV10 single point, 8 runs (15 atoms): from 10 s (16 k-points, cell with vacuum) to 52 s (80 k-points) on 4 vCPUs, summing to 3.6 min.", "r²SCAN+rVV10 relaxation in a fixed cell, 6 runs (15 atoms, 16 k-points, cell with vacuum): from 7 s (4 steps) to 21 s (5 steps) on 16 vCPUs, summing to 94 s.", "r²SCAN+rVV10 single point with band energies, 2 runs (15 atoms, 16 k-points, bands at 29 k-points, cell with vacuum): 15 s each on 16 vCPUs (AMD EPYC).", "r²SCAN+rVV10 single point with band energies, 2 runs (15 atoms, 16 k-points, bands at 6 k-points, cell with vacuum): 15 to 63 s each on 4 vCPUs.", "HSE06 single point with band energies (15 atoms, 16 k-points, bands at 1 k-point, cell with vacuum): 21 s on 32 vCPUs (AMD EPYC).", "HSE06 single point with band energies, 2 runs (15 atoms, 54 k-points, bands at 1 k-point): 12 to 19 s each on 16 vCPUs (AMD EPYC).", "r²SCAN+rVV10+SOC single point with band energies (15 atoms, 16 k-points, bands at 10 k-points, cell with vacuum): 19 s on 16 vCPUs (AMD EPYC).", "Together these used 77 vCPU-minutes."]}}